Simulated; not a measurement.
{"formula": "Eu4B4O11F2", "space_group": "C2/c", "property": "magnetic ground state among collinear orders", "method": {"name": "r²SCAN", "program": "dft", "known_error": "On compounds whose moments are Eu's in our tests, it told rightly whether a magnet has a net moment or is an antiferromagnet in 40 of 65, gave a net moment to 25 of the 51 antiferromagnets, and gave moments to all 6 that have no magnetic order. Its competing phases and elements may have used any of our builds. Put on one zero, their energies agreed within 0.13 meV per atom in nine of ten, but about one magnetic run in fifty ended in another state."}, "notes": ["The moments are spins alone, and a site's is that within a sphere whose radius is about 0.4 of its atom's shortest bond.", "A label such as Eu1 counts that element's sites, in the structure's order.", "r²SCAN puts Eu's filled 4f levels too high, which narrows the gap of a compound of divalent Eu or closes it, and its volume can be 5% too small. It also binds trivalent Eu too weakly, by about 0.6 eV for each Eu atom beyond its usual error, in our test against measurement.", "Beside the open 4f shell of trivalent Ce, Eu or Yb, the gap in r²SCAN usually opens at the 4f levels, and was 4 to 8 times too narrow in our tests on five oxides."], "caution": "Some of these results are doubtful; see the notes after them.", "values": {"magnetic_order": "ferromagnetic", "kind_of_order_is_decided_in_this_method": true, "net_moment_μB_per_formula_unit": 24.0, "magnetisation_T": 1.27, "site_moments_μB": {"Eu1": 6.0, "Eu2": 5.99, "O1": -0.04, "O2": -0.04, "O4": -0.07, "O6": -0.08}, "list_of_orders": [{"order": "parallel spins", "energy_meV_per_magnetic_atom": 0}, {"order": "spins opposed in none of the Eu1–Eu1 pairs at 3.68 Å, none of the Eu1–Eu2 pairs at 3.81 Å, all of the Eu1–Eu1 pairs at 3.94 Å and all of the Eu1–Eu2 pairs at 4.13 Å", "energy_meV_per_magnetic_atom": 1.1}, {"order": "spins opposed in half of the Eu1–Eu1 pairs at 3.68 Å, 1/4 of the Eu1–Eu2 pairs at 3.81 Å, half of the Eu1–Eu1 pairs at 3.94 Å and 1/4 of the Eu1–Eu2 pairs at 4.13 Å", "energy_meV_per_magnetic_atom": 1.5}, {"order": "spins opposed in all of the Eu1–Eu1 pairs at 3.68 Å, none of the Eu1–Eu2 pairs at 3.81 Å, all of the Eu1–Eu1 pairs at 3.94 Å and none of the Eu1–Eu2 pairs at 4.13 Å", "energy_meV_per_magnetic_atom": 1.9}]}, "structure": {"cell": {"a": 13.719, "b": 4.688, "c": 13.702, "beta": 90.84}, "sites": [["Eu", "8f", 0.0611, 0.0134, 0.3707], ["Eu", "8f", 0.22, 0.0125, 0.1285], ["B", "8f", 0.0929, 0.4656, 0.2139], ["B", "8f", 0.0947, 0.4558, 0.5254], ["O", "4e", 0, 0.3412, 0.25], ["O", "8f", 0.0771, 0.1707, 0.537], ["O", "8f", 0.0895, 0.3655, 0.1062], ["O", "8f", 0.1015, 0.2358, 0.7268], ["O", "8f", 0.1136, 0.4435, 0.9346], ["O", "8f", 0.1721, 0.2996, 0.2575], ["F", "8f", 0.2301, 0.0224, 0.4282]], "relaxed_in": "r²SCAN", "starting_structure": "a calculated one from the Materials Project"}, "ground_state": {"method": "r²SCAN", "program": "dft", "energy_above_hull_meV_per_atom": 22}, "notes_on_the_results": {"notes": ["By their coarse meshes of k-points, the list's energies can be several meV off.", "Its Eu has a moment of about 6 μB, which marks it as trivalent, or nearly so. The real trivalent ion has no moment in its ground state, since its orbital moment, which is left out here, cancels its spin. r²SCAN also puts its one empty majority-spin 4f level at or just above the Fermi level, which closes any real gap or makes it far too narrow.", "This is the lowest state found from 52 collinear starts. The list's distances and energies, per Eu, are from rougher runs with fewer k-points, on the structure relaxed from parallel spins. With the full k-points, and relaxed only where that promised a gain, the best other state lies 1.1 meV per Eu higher. The list leaves out further states, from +2.2 up."]}}